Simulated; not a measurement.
{"formula": "KCuZrSe3", "space_group": "Cmcm", "property": "effective masses", "method": {"name": "r²SCAN without spin–orbit coupling or phonons, as the bare bands' conductivity masses, averaged over each edge's carriers at 300 K", "program": "The DFT code and BoltzTraP2 26.3.1"}, "notes": ["A carrier's mass is the harmonic mean over directions.", "The distance to the next band is the least at one k-point, among the states within 0.1 eV of the edge.", "The remaining notes are on the crystal's structure and ground state.", "r²SCAN puts Cu's and Ag's filled d levels too high, so such a compound's gap is typically 0.6 to 1.1 eV too narrow, and can close."], "caution": "Some of these results are doubtful; see the notes after them.", "values": {"electron_mass_mₑ": 0.71, "electron_masses_by_direction_mₑ": {"along a": 0.25, "along b": 6.0, "along c": 7.0}, "electron_density_of_states_mass_mₑ": 1.9, "effective_density_of_conduction_states_at_300_K_per_cm3": 6.8e+19, "conduction_bottom_at": "Γ", "distance_to_the_next_conduction_band_eV": 0.0, "hole_mass_mₑ": 0.48, "hole_masses_by_direction_mₑ": {"along a": 0.21, "along c": 0.67, "along b": 9.7}, "hole_density_of_states_mass_mₑ": 0.91, "effective_density_of_valence_states_at_300_K_per_cm3": 2.2e+19, "valence_top_at": "Γ", "distance_to_the_next_valence_band_eV": 0.23}, "structure": {"cell": {"a": 3.898, "b": 14.682, "c": 10.206}, "sites": [["K", "4c", 0, 0.2519, 0.25], ["Cu", "4c", 0, 0.5328, 0.25], ["Zr", "4a", 0, 0, 0], ["Se", "4c", 0, 0.9328, 0.25], ["Se", "8f", 0, 0.3765, 0.5541]], "relaxed_in": "r²SCAN", "starting_structure": "a calculated one from the Materials Project"}, "ground_state": {"method": "r²SCAN", "program": "dft", "energy_above_hull_meV_per_atom": 0, "magnetic_order": "none"}, "notes_on_the_results": {"notes": ["The gap of these bands, 0.51 eV, is well under HSE06's with spin–orbit coupling, 0.98, so a light band's mass is probably too light."], "on_the_method": {"known_error": "These bands' gap is far from HSE06's, which our tests don't cover, and a light band's mass can then be off by a factor of two or more."}}, "run_times": {"this_property": ["r²SCAN single point with band energies, 6 runs (12 atoms, 96 k-points): from 15 s (bands at 122 k-points) to 26 s (bands at 320 k-points) on 16 vCPUs (AMD EPYC), summing to 2.0 min.", "BoltzTraP2, band interpolation and Boltzmann transport (12 atoms, 4 bands, 648 irreducible k-points): 21 s on 4 vCPUs (AMD EPYC).", "Together these used 33 vCPU-minutes."]}}